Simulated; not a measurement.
{"formula": "ScTiCr4", "space_group": "I-4m2", "property": "relaxed structure and formation energy", "method": {"name": "r²SCAN", "program": "dft", "known_error": "On magnetic metals in our tests, it missed measured formation enthalpies by 0.08 eV per atom and volumes by 2% on average. Its competing phases and elements may have used any of our builds. Put on one zero, their energies agreed within 0.13 meV per atom in nine of ten, but about one magnetic run in fifty ended in another state."}, "notes": ["A learned potential took the relaxation's first steps, and DFT finished it. No distortion of lower symmetry was looked for, except any that an order of spins or orbitals brings, so the crystal may be unstable against one.", "The hull is built from a list of measured and predicted phases of these elements, in the same method. Most of those were relaxed by a learned potential and then loosely by DFT, which in a few left the potential's cell as it was.", "In our tests the cohesive energies of 22 transition metals missed by 0.4 eV per atom on average, and a compound carries its elements' errors in proportion.", "The states at the Fermi level are averaged over about 0.1 eV.", "Our list of phases has no other structure of this formula, so none was compared.", "r²SCAN puts the magnetic metals Cr, Fe and Co too low in energy beside many of their compounds, so one that has been made can seem unstable, most of all where that element is among its competing phases. In our tests, the formation energies of CoSb, Co₂P, Zr₂Co, HfCo₂, FeGe, FeSi and Cr₃Si lay about 0.1 to 0.2 eV per atom above measured ones, but those of Pt's alloys with Cr or Fe (CrPt₃, FePt, FePt₃ and Fe₃Pt) lay about as far below.", "r²SCAN can give a metal moments that are too large, or that the real one lacks, and can choose the wrong order."], "values": {"formation_energy_eV_per_atom": 0.207, "energy_above_hull_meV_per_atom": 207, "cohesive_energy_eV_per_atom": 3.57, "band_gap_eV": 0.0, "states_at_fermi_level_per_eV_per_atom": 0.96, "unenhanced_sommerfeld_coefficient_mJ_per_K2_per_mol_of_atoms": 2.25, "density_g_per_cm3": 5.35, "volume_Å3_per_atom": 15.55, "magnetic_order": "antiferromagnetic", "kind_of_order_is_decided_in_this_method": true, "net_moment_μB_per_formula_unit": 0.0, "dimensions_of_bonding": 3, "is_polar": false, "nearest_neighbours_Å": {"Cr–Cr": 2.47, "Ti–Cr": 2.77, "Sc–Cr": 2.89}, "neighbours": {"Sc": "12 Cr (4 at 2.89 and 8 at 3.05 Å) and 4 Ti at 3.13 Å", "Ti": "12 Cr (4 at 2.77 and 8 at 3.10 Å) and 4 Sc at 3.13 Å", "Cr": "6 Cr at 2.47 to 2.70 Å, 3 Ti (1 at 2.77 and 2 at 3.10 Å) and 3 Sc (1 at 2.89 and 2 at 3.05 Å) [icosahedron]"}, "lowest_mixture_of_other_formulas": [{"formula": "Cr", "share_of_atoms": 0.667}, {"formula": "Sc", "share_of_atoms": 0.167}, {"formula": "Ti", "share_of_atoms": 0.167}], "energy_above_that_mixture_meV_per_atom": 207}, "structure": {"cell": {"a": 5.288, "c": 6.672}, "sites": [["Sc", "2a", 0, 0, 0], ["Ti", "2c", 0, 0.5, 0.25], ["Cr", "8i", 0.2554, 0, 0.3826]], "relaxed_in": "r²SCAN", "before_relaxation": {"source": "a calculated one from the Alexandria database", "space_group": "F-43m", "cell": {"a": 6.976}, "sites": [["Sc", "4a", 0, 0, 0], ["Ti", "4c", 0.25, 0.25, 0.25], ["Cr", "16e", 0.6251, 0.6251, 0.6251]]}}, "notes_on_the_results": {"notes": ["The crystal's relaxation began in space group F-43m with 6 atoms in the primitive cell, and didn't keep that symmetry.", "The formation energy is relative to hcp Sc (ferromagnetic in r²SCAN, unlike the real metal; the moments lower that metal by about 40 meV per Sc atom), ω-Ti (lower in r²SCAN than its usual form) and antiferromagnetic bcc Cr."]}, "run_times": {"relaxation_and_ground_state": ["The learned potential PET-OMat, first guess at the structure, which DFT may not use (6 atoms): 7 s on 4 vCPUs (AMD EPYC).", "r²SCAN single point, 21 runs: from 7 s (6 atoms, 5×5×5 k-mesh, spin-polarised) to 2.3 min (12 atoms, 256 k-points, spin-polarised, light settings) on 4 vCPUs, summing to 15 min.", "r²SCAN single point, 4 runs (12 atoms, spin-polarised): from 14 s to 25 s (both of those: 256 k-points, light settings) on 16 vCPUs, summing to 84 s.", "r²SCAN relaxation, 2 runs (6 atoms, 432 k-points, 5 steps): 10 s each on 4 vCPUs (Intel Xeon).", "r²SCAN relaxation, 3 runs (spin-polarised): from 17 s (6 atoms, 432 k-points, 2 steps) to 80 s (12 atoms, 192 k-points, 10 steps) on 16 vCPUs, summing to 1.9 min.", "r²SCAN single point with band energies (6 atoms, 10×10×10 k-mesh, bands at 371 k-points, spin-polarised): 38 s on 16 vCPUs (Intel Xeon).", "Together these used 2.1 vCPU-hours."]}}